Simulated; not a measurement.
{"material": "amorphous SiO₂/largely crystalline HfO₂ with an oxide layer of Mg", "family": "dipole layers between amorphous silica and largely crystalline hafnia", "design": {"dopant": "Mg", "codopant": null, "share": 50}, "added_cations_1e14_per_cm2": {"Mg": 7.26}, "method": "Learned potentials made this structure. NEP89 quenched the two films, and PET-MAD relaxed them, and then, with every mass set to 25 u, melted the middle of the stack at 5000 K, held it at 3200 K for 4.5 ps, cooled it to 1400 K in 9 ps and then to 100 K, and relaxed it. r²SCAN at 500 eV (PAW, Γ point, dipole correction) then relaxed it for up to 12 steps, towards 0.12 eV/Å. Atoms tagged 0 stayed where the potentials put them, and those tagged 2 moved as one body. A threshold shift is the vacuum step of a blank, which is the same stack with a layer of HfO₂, less this stack's.", "check_against_measurements": "This method missed its check: for six elements, differences between mean shifts were 0.32 V off, where 0.25 was allowed and predicting no change gives 0.44. That supports a large change's direction, and not its size. The other quantities are unchecked.", "limits": "There is no silicon channel, gate metal or fixed charge, and the layer was put at the interface by hand. The potentials have no explicit long-range electrostatics. PET-MAD's energies favour large dipoles more than r²SCAN's do, so it probably exaggerates differences between layers. The slab's free faces can set its gap.", "note": "This is one small glass. Its step scatters by about 0.8 V from glass to glass, so only the mean of many is a prediction. A state's shares are as the DFT code divides it among the atoms, and another division would give other shares.", "caution": "Some of these results are doubtful; see the notes after them.", "zero_of_the_shifts": "The blank only adds HfO₂ to HfO₂, which should shift nothing, yet its vacuum step lies 0.26 ± 0.05 V from that of the stack with no layer, for an unknown cause. So the zero of these shifts is unsure by about that much, and those from the blank were mostly more negative than the measured ones.", "threshold_shift_of_all_cells_V": {"mean": -0.404, "standard_error": 0.085, "cells": 128, "mean_from_the_stack_with_no_layer": -0.139}, "r2SCAN": {"vacuum_step_hafnia_less_silica_eV": -0.025, "slab_gap_eV": 3.864, "highest_filled_state_shares": {"Si": 0.0, "O": 0.96, "Hf": 0.04, "Mg": 0.0}, "lowest_empty_state_shares": {"Si": 0.1, "O": 0.64, "Hf": 0.13, "Mg": 0.14}, "threshold_shift_V": -1.448, "largest_force_left_eV_per_angstrom": 0.091, "dopants": {"Mg": {"effective_coordination_number": 3.93, "oxygen_bond_angstrom": 2.017, "share_of_its_oxygens_on_Si": 0.43, "share_of_its_oxygens_on_Hf": 0.61}}, "Si_O_Si_bridges": 43, "oxygens_on_one_Si": 10, "O_O_bonds": 0}, "structure_from_the_learned_potentials": {"cell_angstrom": [10.5, 10.5, 28.0], "elements": "Si Si O O O O O Si O O Si O O O Si O O O Si O O Si Si O O O O Si O O O O Si O Si O Si O Si O O O O O Si O Si Si Si O O Si Si O O O O O O Si O O O O O Si O Si Si O Si O O O O Hf O Hf Hf Hf O O O O O O Hf Hf Hf O O O Hf Hf Hf O O O O O Hf O O O O Hf Hf O O Hf O Hf O O O Hf Hf O O O Hf Hf O O Hf O Hf Hf O Hf O Hf O O O O O O O O O O O O O Mg O Mg O Mg Mg O Mg Mg Mg Mg O O O O", "tags": "0001110101000000110010010001101100011110110111111000000001011011000101102221221221121121121221121121222211112222121212121211112221221111111122221111111111111111", "positions_angstrom": [[7.484, 8.54, 6.319], [7.099, 0.85, 6.307], [1.597, 6.34, 5.976], [5.083, 9.93, 11.854], [5.427, 4.254, 12.173], [8.1, 9.153, 11.424], [4.735, 9.194, 8.985], [1.578, 7.932, 11.232], [6.748, 2.186, 5.441], [7.324, 6.255, 12.129], [2.865, 2.581, 6.444], [6.34, 3.605, 7.551], [8.898, 7.745, 6.365], [1.711, 3.65, 6.007], [1.023, 4.974, 6.618], [5.766, 0.5, 7.207], [4.278, 6.414, 11.417], [8.073, 3.847, 11.681], [5.43, 6.338, 6.082], [4.28, 2.982, 5.804], [6.394, 1.653, 11.997], [6.027, 9.98, 8.457], [9.657, 0.68, 8.137], [0.058, 3.09, 11.524], [5.428, 6.012, 7.697], [2.886, 7.628, 7.933], [1.308, 4.886, 8.22], [4.005, 4.836, 11.468], [1.437, 6.44, 10.521], [9.919, 5.189, 6.426], [6.576, 0.252, 9.764], [0.123, 8.611, 11.215], [6.574, 5.019, 8.334], [10.076, 2.051, 8.932], [5.82, 3.424, 6.01], [1.849, 1.819, 10.256], [5.584, 0.732, 10.957], [3.843, 9.63, 14.334], [6.048, 1.654, 13.597], [6.456, 7.503, 5.653], [4.364, 1.476, 10.21], [9.83, 5.051, 10.088], [7.07, 8.876, 7.867], [2.0, 7.621, 12.78], [6.812, 4.852, 11.518], [6.461, 4.927, 9.922], [9.588, 4.384, 11.556], [5.217, 9.554, 13.491], [9.452, 9.671, 10.81], [3.097, 2.569, 8.043], [2.08, 8.963, 5.847], [1.762, 10.338, 6.678], [2.645, 7.499, 6.329], [8.332, 1.097, 7.327], [2.472, 10.2, 8.121], [7.482, 9.965, 5.507], [10.321, 6.966, 8.377], [2.596, 8.808, 10.356], [4.007, 6.961, 5.639], [0.523, 5.827, 9.313], [5.687, 8.036, 13.421], [2.395, 1.121, 5.923], [10.061, 0.664, 11.376], [3.588, 3.976, 10.148], [0.201, 0.15, 7.007], [9.241, 6.435, 7.256], [7.943, 5.784, 7.947], [0.253, 1.895, 10.456], [3.154, 8.936, 8.855], [9.468, 9.977, 9.205], [3.215, 2.475, 9.647], [5.884, 4.93, 5.355], [5.614, 4.205, 20.629], [5.616, 7.706, 20.622], [8.141, 0.712, 20.823], [8.369, 9.319, 16.084], [8.138, 7.71, 20.82], [4.357, 0.705, 22.206], [6.04, 0.709, 18.51], [9.607, 4.208, 22.218], [2.887, 7.702, 20.813], [1.68, 9.192, 18.96], [9.53, 6.04, 18.176], [0.367, 0.718, 20.625], [4.44, 1.911, 13.767], [1.506, 6.002, 18.937], [4.359, 4.203, 22.212], [2.768, 0.839, 14.666], [10.352, 4.49, 15.347], [5.647, 2.457, 22.586], [8.96, 0.545, 15.197], [0.363, 4.206, 20.635], [9.607, 7.709, 22.207], [2.76, 6.025, 16.44], [5.706, 4.001, 18.373], [3.208, 2.451, 22.641], [1.146, 10.479, 14.066], [1.565, 2.734, 18.871], [0.399, 9.46, 22.569], [9.58, 3.436, 17.078], [1.776, 9.456, 21.102], [0.365, 7.704, 20.624], [2.891, 0.709, 20.816], [3.208, 9.453, 22.627], [6.517, 5.939, 18.788], [0.223, 4.366, 18.547], [2.802, 2.748, 17.325], [3.881, 4.522, 17.471], [8.458, 5.964, 22.64], [9.611, 0.71, 22.21], [5.618, 0.716, 20.627], [1.771, 2.456, 21.115], [9.621, 8.958, 17.501], [5.647, 9.457, 22.574], [7.233, 0.713, 16.917], [7.023, 5.958, 21.111], [2.885, 9.231, 17.474], [8.139, 4.209, 20.832], [3.993, 7.407, 17.427], [3.209, 5.958, 22.638], [5.816, 7.868, 18.356], [7.026, 9.46, 21.11], [1.389, 4.465, 16.859], [9.793, 2.838, 14.473], [8.178, 2.309, 15.97], [6.908, 2.479, 19.072], [4.356, 7.703, 22.201], [1.771, 5.953, 21.114], [8.46, 9.459, 22.638], [0.241, 7.67, 18.484], [0.398, 5.96, 22.586], [7.023, 2.46, 21.117], [4.662, 9.715, 18.174], [6.915, 3.961, 16.865], [6.969, 9.423, 19.041], [8.723, 5.519, 15.315], [4.585, 2.136, 18.02], [2.578, 2.793, 15.27], [9.268, 8.26, 14.624], [2.642, 0.575, 16.639], [8.459, 2.458, 22.645], [5.647, 5.957, 22.578], [0.399, 2.455, 22.588], [2.888, 4.205, 20.829], [6.92, 2.657, 14.446], [1.441, 5.692, 12.93], [2.892, 4.486, 12.599], [8.602, 6.602, 13.705], [1.177, 6.009, 14.841], [3.904, 3.854, 14.174], [4.024, 6.987, 13.311], [7.026, 7.815, 16.766], [0.766, 8.239, 14.616], [6.581, 7.991, 11.652], [10.048, 1.047, 13.679], [7.844, 5.821, 17.05], [3.883, 5.765, 14.857], [6.297, 0.093, 14.106], [10.031, 5.362, 12.766], [1.567, 7.877, 16.586]]}, "structure_after_r2SCAN": {"cell_angstrom": [10.5, 10.5, 28.0], "elements": "Si Si O O O O O Si O O Si O O O Si O O O Si O O Si Si O O O O Si O O O O Si O Si O Si O Si O O O O O Si O Si Si Si O O Si Si O O O O O O Si O O O O O Si O Si Si O Si O O O O Hf O Hf Hf Hf O O O O O O Hf Hf Hf O O O Hf Hf Hf O O O O O Hf O O O O Hf Hf O O Hf O Hf O O O Hf Hf O O O Hf Hf O O Hf O Hf Hf O Hf O Hf O O O O O O O O O O O O O Mg O Mg O Mg Mg O Mg Mg Mg Mg O O O O", "tags": "0001110101000000110010010001101100011110110111111000000001011011000101102221221221121121121221121121222211112222121212121211112221221111111122221111111111111111", "positions_angstrom": [[7.484, 8.54, 6.319], [7.099, 0.85, 6.307], [1.597, 6.34, 5.976], [5.08, 10.015, 11.798], [5.404, 4.379, 12.152], [8.041, 9.159, 11.357], [4.735, 9.194, 8.985], [1.543, 7.991, 11.183], [6.748, 2.186, 5.441], [7.299, 6.374, 12.006], [2.865, 2.581, 6.444], [6.34, 3.605, 7.551], [8.898, 7.745, 6.365], [1.711, 3.65, 6.007], [1.023, 4.974, 6.618], [5.766, 0.5, 7.207], [4.327, 6.542, 11.301], [8.06, 3.935, 11.704], [5.43, 6.338, 6.082], [4.28, 2.982, 5.804], [6.458, 1.727, 11.891], [6.027, 9.98, 8.457], [9.657, 0.68, 8.137], [-0.011, 3.057, 11.569], [5.428, 6.012, 7.697], [2.886, 7.628, 7.933], [1.308, 4.886, 8.22], [4.018, 4.966, 11.37], [1.447, 6.492, 10.48], [9.919, 5.189, 6.426], [6.581, 0.29, 9.723], [0.066, 8.605, 11.171], [6.574, 5.019, 8.334], [10.076, 2.051, 8.932], [5.82, 3.424, 6.01], [1.85, 1.932, 10.278], [5.597, 0.804, 10.905], [3.823, 9.769, 14.277], [6.04, 1.762, 13.474], [6.456, 7.503, 5.653], [4.367, 1.538, 10.175], [9.867, 5.014, 10.079], [7.07, 8.876, 7.867], [2.018, 7.736, 12.707], [6.808, 4.932, 11.5], [6.454, 4.908, 9.907], [9.589, 4.409, 11.574], [5.203, 9.664, 13.452], [9.405, 9.677, 10.776], [3.097, 2.569, 8.043], [2.08, 8.963, 5.847], [1.762, 10.338, 6.678], [2.645, 7.499, 6.329], [8.332, 1.097, 7.327], [2.472, 10.2, 8.121], [7.482, 9.965, 5.507], [10.321, 6.966, 8.377], [2.567, 8.876, 10.336], [4.007, 6.961, 5.639], [0.527, 5.83, 9.311], [5.676, 8.148, 13.359], [2.395, 1.121, 5.923], [10.042, 0.662, 11.304], [3.635, 4.06, 10.067], [0.201, 0.15, 7.007], [9.241, 6.435, 7.256], [7.943, 5.784, 7.947], [0.246, 1.916, 10.45], [3.154, 8.936, 8.855], [9.446, 9.959, 9.166], [3.224, 2.548, 9.643], [5.884, 4.93, 5.355], [5.594, 4.454, 20.358], [5.597, 7.954, 20.352], [8.122, 0.961, 20.552], [8.316, 9.572, 15.869], [8.119, 7.959, 20.549], [4.338, 0.954, 21.936], [5.991, 0.946, 18.269], [9.588, 4.456, 21.948], [2.868, 7.951, 20.543], [1.667, 9.436, 18.704], [9.521, 6.279, 17.889], [0.347, 0.967, 20.354], [4.428, 1.997, 13.531], [1.504, 6.234, 18.632], [4.339, 4.452, 21.941], [2.751, 1.035, 14.456], [10.243, 4.742, 15.168], [5.628, 2.706, 22.315], [8.949, 0.788, 15.003], [0.344, 4.454, 20.364], [9.588, 7.957, 21.936], [2.699, 6.213, 16.296], [5.661, 4.239, 18.125], [3.188, 2.7, 22.37], [1.14, 10.716, 13.81], [1.528, 2.958, 18.64], [0.38, 9.709, 22.298], [9.497, 3.676, 16.89], [1.756, 9.705, 20.831], [0.346, 7.953, 20.354], [2.872, 0.957, 20.545], [3.189, 9.702, 22.356], [6.487, 6.184, 18.531], [0.193, 4.598, 18.307], [2.752, 2.936, 17.094], [3.821, 4.723, 17.264], [8.438, 6.212, 22.369], [9.591, 0.958, 21.939], [5.599, 0.964, 20.356], [1.752, 2.704, 20.844], [9.577, 9.205, 17.268], [5.627, 9.705, 22.303], [7.195, 0.92, 16.682], [7.004, 6.207, 20.841], [2.86, 9.452, 17.218], [8.119, 4.458, 20.561], [3.95, 7.63, 17.189], [3.189, 6.207, 22.367], [5.77, 8.115, 18.108], [7.006, 9.709, 20.84], [1.342, 4.608, 16.616], [9.697, 3.09, 14.293], [8.128, 2.536, 15.809], [6.884, 2.72, 18.795], [4.337, 7.952, 21.931], [1.752, 6.202, 20.843], [8.441, 9.708, 22.367], [0.218, 7.917, 18.218], [0.378, 6.209, 22.315], [7.004, 2.708, 20.846], [4.625, 9.948, 17.918], [6.845, 4.217, 16.609], [6.934, 9.663, 18.775], [8.628, 5.776, 15.102], [4.557, 2.362, 17.751], [2.603, 2.986, 15.028], [9.239, 8.512, 14.413], [2.582, 0.804, 16.421], [8.44, 2.707, 22.375], [5.628, 6.206, 22.308], [0.38, 2.704, 22.318], [2.868, 4.453, 20.558], [6.824, 2.837, 14.307], [1.463, 5.812, 12.888], [2.882, 4.622, 12.465], [8.559, 6.875, 13.523], [1.106, 6.238, 14.73], [3.982, 4.011, 14.02], [4.006, 7.136, 13.213], [6.961, 8.07, 16.506], [0.719, 8.418, 14.48], [6.446, 8.063, 11.532], [10.04, 1.302, 13.52], [7.767, 6.091, 16.826], [3.82, 5.913, 14.704], [6.298, 0.212, 14.025], [10.053, 5.457, 12.706], [1.505, 8.103, 16.391]]}, "notes_on_the_results": {"known_limit": "The melt's height was fixed by an assumed volume for each oxide, mostly near its crystal's, so the added thickness largely repeats that input, and says little about which volumes suit a glass. Also, the blank's own HfO₂ opens about two Si–O–Si bridges a cell, and leaves about four more oxygens on one Si, so a gain in bridges against the blank needn't mean that a layer makes any. "}, "run_times": ["melt and quench of 2 cells with the learned potential PET-MAD, 64 runs (160 atoms): 1,959 to 4,689 s each on 4 vCPUs (AMD EPYC, Intel Xeon).", "r²SCAN relaxation, 128 runs (160 atoms): 95 to 532 s each on 16 vCPUs (AMD EPYC, Intel Xeon).", "HSE06 single point, 4 runs (160 atoms): 400 to 609 s each on 16 vCPUs (AMD EPYC, Intel Xeon)."]}